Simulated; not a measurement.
{"formula": "C18H17NO", "space_group": "P-1", "property": "orbital make-up of the electronic states", "method": {"name": "r²SCAN+rVV10, with Löwdin's projections of the states", "program": "our DFT code", "known_error": "In our tests on 61 crystals, our DFT code and VASP agreed within 0.05 eV on a centre and 1 point on a share nine times in ten, but another choice of orbitals often changes a share by 10 to 60% of itself, and typically moves a centre by 0.1 eV, or by 0.3 for an early metal's d and 0.7 for a metal's p."}, "notes": ["Our DFT code projects the states on free atoms' orbitals, made orthogonal by Löwdin's method, and our own script averages over energy, so counts and shares are approximate.", "A shell's centre is the mean energy of the middle 80% of its filled states, over all its element's atoms, and its marks are the means around their 10% and 90% points. Its count includes its share of the bonds, so a formally empty shell has one too.", "Energies are from the valence-band top, and states are counted down to −12 eV. A shell may have gaps between its marks, so its centre is a mean and needn't be a level. Weight in a distant band can pull a mark far out, and the centre too.", "The shares of the highest filled and the lowest empty state are means over any states that are degenerate with them. Those within 0.3 eV can differ, since a flatter band nearby can outweigh that state.", "The rest of the states lies in shells that aren't named, such as most elements' outer s, or in no orbital, as between the atoms.", "The remaining notes are on the crystal's structure and ground state.", "In a crystal of molecules, the gap in r²SCAN+rVV10 was typically 35 to 45% narrower than by G₀W₀ in our tests."], "caution": "Some of these results are doubtful; see the notes after them.", "values": {"filled_shells": {"C 2p": {"electrons_per_atom": 2.8, "centre_eV": -4.67, "lower_mark_eV": -9.1, "upper_mark_eV": -1.0}, "H 1s": {"electrons_per_atom": 0.7, "centre_eV": -5.48, "lower_mark_eV": -9.7, "upper_mark_eV": -2.8}, "O 2p": {"electrons_per_atom": 4.6, "centre_eV": -2.99, "lower_mark_eV": -6.4, "upper_mark_eV": -0.5}, "N 2p": {"electrons_per_atom": 3.3, "centre_eV": -5.17, "lower_mark_eV": -10.4, "upper_mark_eV": -0.4}}, "shares_within_0.3_eV_of_the_valence_band_top_percent": {"C 2p": 65, "N 2p": 15, "O 2p": 15, "H 1s": 3, "the rest": 2}, "shares_within_0.3_eV_of_the_conduction_band_bottom_percent": {"C 2p": 89, "H 1s": 4, "O 2p": 1, "the rest": 6}, "shares_of_the_highest_filled_state_percent": {"C 2p": 68, "N 2p": 14, "O 2p": 13, "H 1s": 3, "the rest": 2}, "shares_of_the_lowest_empty_state_percent": {"C 2p": 90, "H 1s": 3, "the rest": 6}}, "structure": {"cell": {"a": 8.224, "b": 9.032, "c": 8.868, "alpha": 97.53, "beta": 101.28, "gamma": 90.86}, "sites": [["C", "2i", 0.0244, 0.1144, 0.3155], ["C", "2i", 0.012, 0.1196, 0.8712], ["C", "2i", 0.0737, 0.0253, 0.7694], ["C", "2i", 0.0757, 0.7744, 0.5986], ["C", "2i", 0.1763, 0.5416, 0.2612], ["C", "2i", 0.2, 0.5303, 0.1091], ["C", "2i", 0.2114, 0.7135, 0.7107], ["C", "2i", 0.2387, 0.0597, 0.7364], ["C", "2i", 0.2754, 0.4627, 0.3662], ["C", "2i", 0.2763, 0.2036, 0.7069], ["C", "2i", 0.3182, 0.4372, 0.0611], ["C", "2i", 0.3654, 0.956, 0.7439], ["C", "2i", 0.394, 0.3692, 0.3177], ["C", "2i", 0.414, 0.3534, 0.1643], ["C", "2i", 0.4329, 0.2457, 0.6873], ["C", "2i", 0.4434, 0.8577, 0.3043], ["C", "2i", 0.4689, 0.7539, 0.8982], ["C", "2i", 0.4769, 1.0009, 0.2753], ["H", "2i", -0.0044, 0.6794, 0.5374], ["H", "2i", 0.0796, 0.1704, 0.2341], ["H", "2i", 0.0815, 0.2199, 0.9324], ["H", "2i", 0.1083, 0.9032, 0.1019], ["H", "2i", 0.0811, 0.6113, 0.2971], ["H", "2i", 0.1286, 0.0823, 0.4011], ["H", "2i", 0.1264, 0.5932, 0.0262], ["H", "2i", 0.1274, 0.8283, 0.5137], ["H", "2i", 0.1806, 0.2849, 0.7027], ["H", "2i", 0.2604, 0.4733, 0.486], ["H", "2i", 0.3357, 0.4304, 0.9424], ["H", "2i", 0.3201, 0.8263, 0.3186], ["H", "2i", 0.3799, 0.081, 0.2669], ["H", "2i", 0.4058, 0.6997, 0.975], ["H", "2i", 0.4586, 0.3592, 0.6689], ["H", "2i", 0.4712, 0.3087, 0.4007], ["H", "2i", 0.4607, 0.1487, 0.0316], ["O", "2i", 0.2054, 0.585, 0.7411], ["N", "2i", 0.3419, 0.8101, 0.7822]], "relaxed_in": "r²SCAN+rVV10", "starting_structure": "a measured one from the Crystallography Open Database"}, "ground_state": {"method": "r²SCAN+rVV10", "program": "our DFT code", "energy_above_hull_meV_per_atom": 166, "magnetic_order": "none"}, "notes_on_the_results": {"notes": ["What a shell has below the lowest energy that is counted, as in the 2s bands of N, O and F, is left out, so its count can be short. That limit may run through a band here, so the marks and centres of N 2p may depend on it.", "The remaining notes are on the crystal's structure and ground state.", "Its volume ends 6% smaller than in the measured structure from which it began. The calculation leaves out thermal and zero-point expansion."]}, "run_times": {"this_property": ["Our DFT code, r²SCAN+rVV10 single point with density of states (74 atoms, 3×3×3 k-mesh, 7×7×7 k-mesh for the density of states): 10 min on 16 vCPUs (Intel Xeon)."]}}